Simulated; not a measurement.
{"formula": "Ba6Pd2As", "space_group": "C2/m", "property": "plasma frequency and Fermi velocity", "method": {"name": "r²SCAN+rVV10", "program": "The DFT code and BoltzTraP2 26.3.1", "known_error": "In our tests on 28 metals, its plasma frequencies missed the measured ones by 13% in the median and were mostly too high, most of all in the magnets Fe and FeSn, at 1.7 and 2.6 times the measured."}, "notes": ["BoltzTraP2 interpolated the bands from 414 irreducible k-points. The sums over the Fermi surface are at 300 K, without spin–orbit coupling. The plasma frequency is Drude's, unscreened. All electrons are taken to have one mean free path λ, which isn't calculated. Correlations that make electrons heavier are left out.", "These are the figures of the magnetic order that is given, and can change much with that order."], "caution": "The crystal's structure or ground state is in some doubt; see the notes after the results.", "structure": {"cell": {"a": 17.708, "b": 4.602, "c": 11.005, "beta": 105.86}, "sites": [["Ba", "4i", 0.0397, 0, 0.3034], ["Ba", "4i", 0.2963, 0, 0.3691], ["Ba", "4i", 0.3695, 0, 0.9611], ["Pd", "4i", 0.3308, 0, 0.6627], ["As", "2a", 0, 0, 0]], "relaxed_in": "r²SCAN+rVV10", "starting_structure": "a calculated one from the Alexandria database"}, "values": {"plasma_frequency_eV": 1.47, "rms_fermi_velocity_1e5_m_per_s": 2.94, "resistivity_times_mean_free_path_1e-16_ohm_m2": 70.7, "lowest_plasma_frequency_eV": 1.24, "highest_plasma_frequency_eV": 1.65, "resistivity_times_mean_free_path_along_best_axis_1e-16_ohm_m2": 56.7, "resistivity_times_mean_free_path_along_worst_axis_1e-16_ohm_m2": 95.6, "spin_polarisation_of_current_percent": 32}, "ground_state": {"method": "r²SCAN+rVV10", "program": "dft", "energy_above_hull_meV_per_atom": 53, "magnetic_order": "ferromagnetic", "kind_of_order_is_decided_in_this_method": false}, "notes_on_the_results": {"notes": ["The plasma frequency is 1.65 eV at 12° from a, 1.48 along b and 1.24 at 12° from the normal to the ab plane, with a root mean square of 1.47.", "The resistivity times λ is 56.7 × 10⁻¹⁶ Ω m² at 9° from a, 69.6 along b and 95.6 at 9° from the normal to the ab plane, with a harmonic mean of 70.7.", "The mean plasma frequency is 1.19 eV for the majority spin and 0.86 eV for the minority spin, which add in squares. In these sums the two spins have 0.28 and 0.18 states per eV and atom, with root-mean-square velocities of 3.06 and 2.75 × 10⁵ m/s. With one relaxation time, the current's spin polarisation is 32%, in favour of the majority spin.", "The remaining notes are on the crystal's structure and ground state.", "The magnetic order is undecided, since no order with opposed spins was tried. DFT often gives a metal weak moments that the real one lacks, so this one's may not be real."]}, "run_times": {"this_property": ["r²SCAN+rVV10 single point with band energies, 5 runs (9 atoms, 240 k-points, spin-polarised): from 57 s to 2.2 min (both of those: bands at 320 k-points) on 16 vCPUs (AMD EPYC), summing to 7.2 min.", "BoltzTraP2, band interpolation and Boltzmann transport, 3 runs (9 atoms, 10 bands): from 3 s (58 irreducible k-points) to 3 s (414 irreducible k-points) on 4 vCPUs, summing to 9 s.", "Together these used 1.9 vCPU-hours."]}}